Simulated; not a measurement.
{"formula": "Sr4GeP4", "space_group": "P-43n", "property": "relaxed structure and formation energy", "method": {"name": "r²SCAN+rVV10", "program": "dft", "known_error": "On compounds with a large volume per atom in our tests, it missed measured formation enthalpies by 0.06 eV per atom and volumes by 1.7% on average. Its competing phases and elements may have used any of our builds. Put on one zero, their energies agreed within 0.13 meV per atom in nine of ten, but about one magnetic run in fifty ended in another state."}, "notes": ["A learned potential took the relaxation's first steps, and DFT finished it. No distortion of lower symmetry was looked for, except any that an order of spins or orbitals brings, so the crystal may be unstable against one.", "The hull is built from a list of measured and predicted phases of these elements, in the same method. Most of those were relaxed by a learned potential and then loosely by DFT, which in a few left the potential's cell as it was.", "A label such as Sr1 counts that element's sites, in the structure's order.", "Our list of phases has no other structure of this formula, so none was compared.", "The gap in r²SCAN+rVV10 is typically 20 to 30% too narrow, by our tests."], "values": {"formation_energy_eV_per_atom": -1.164, "energy_above_hull_meV_per_atom": 0, "cohesive_energy_eV_per_atom": 4.06, "band_gap_eV": 1.31, "gap_is_direct": true, "least_direct_gap_eV": 1.31, "density_g_per_cm3": 3.74, "volume_Å3_per_atom": 27.02, "magnetic_order": "none", "dimensions_of_bonding": 3, "is_polar": false, "nearest_neighbours_Å": {"Ge–P": 2.35, "Sr–P": 3.08}, "neighbours": {"Sr1": "6 P (3 at 3.12 and 3 at 3.23 Å) and 1 Ge at 3.14 Å [SrP₆ octahedron, angles 73 to 98°]", "Sr2": "6 P at 3.08 to 3.23 Å and 1 Ge at 3.11 Å [SrP₆ octahedron, angles 72 to 101°]", "Ge1": "4 P at 2.35 Å [GeP₄ tetrahedron]", "Ge2": "4 P at 2.36 Å [GeP₄ tetrahedron, angles 107 to 114°]", "P1": "1 Ge at 2.35 Å and 6 Sr (3 at 3.10 and 3 at 3.23 Å)", "P2": "1 Ge at 2.36 Å and 6 Sr at 3.08 to 3.23 Å"}, "shortest_distances_of_other_pairs_Å": {"Sr–Sr": 4.0}, "lowest_mixture_of_other_formulas": [{"formula": "Sr5P4", "space_group": "Cmce", "share_of_atoms": 0.5, "formation_energy_eV_per_atom": -1.302, "structure_is_by_analogy": true}, {"formula": "Sr3Ge2P4", "space_group": "P2_1/c", "share_of_atoms": 0.5, "formation_energy_eV_per_atom": -0.96, "structure_is_from": "the Materials Project"}], "energy_above_that_mixture_meV_per_atom": -33}, "structure": {"cell": {"a": 12.484}, "sites": [["Sr", "8e", 0.145, 0.145, 0.145], ["Sr", "24i", 0.096, 0.3553, 0.8674], ["Ge", "2a", 0, 0, 0], ["Ge", "6c", 0.25, 0.5, 0], ["P", "8e", 0.3915, 0.3915, 0.3915], ["P", "24i", 0.1067, 0.3524, 0.6173]], "relaxed_in": "r²SCAN+rVV10", "before_relaxation": {"source": "a calculated one from the Materials Project", "space_group": "P-43n", "cell": {"a": 12.539}, "sites": [["Sr", "8e", 0.145, 0.145, 0.145], ["Sr", "24i", 0.0961, 0.3553, 0.8675], ["Ge", "2a", 0, 0, 0], ["Ge", "6c", 0.25, 0.5, 0], ["P", "8e", 0.3918, 0.3918, 0.3918], ["P", "24i", 0.1064, 0.352, 0.6171]]}}, "notes_on_the_results": {"notes": ["Through its 6 P, each Sr shares a face with 1 Ge, edges with 12 Sr, and corners with 6 Sr (Sr–P–Sr 162 to 166°) and 3 Ge. Through its 4 P, each Ge shares faces with 4 Sr, and corners with 12 Sr.", "The formation energy is relative to fcc Sr (ferromagnetic in r²SCAN+rVV10, unlike the real metal; the moments lower that metal by about 8 meV per Sr atom), diamond Ge and black P (measured enthalpies usually start from red P or else from white P, which lies higher).", "The relaxed crystal is itself among the listed phases, one from the Materials Project, and the Materials Project or the COD lists a sample in its space group.", "No moments survive from a start with parallel spins.", "The band gap is direct, at Γ."]}, "run_times": {"relaxation_and_ground_state": ["The learned potential PET-MAD, first guess at the structure, which DFT may not use (72 atoms): 16 s on 4 vCPUs (AMD EPYC).", "r²SCAN+rVV10 single point, 2 runs (72 atoms): 40 s (2×2×2 k-mesh, spin-polarised) and 53 s (3×3×3 k-mesh) on 16 vCPUs (AMD EPYC).", "r²SCAN+rVV10 relaxation (72 atoms, 2×2×2 k-mesh, 4 steps): 37 s on 16 vCPUs (AMD EPYC).", "r²SCAN+rVV10 single point with band energies, 2 runs (72 atoms, 2×2×2 k-mesh): 32 s (bands at 6 k-points) and 32 s (bands at 2 k-points) on 16 vCPUs (AMD EPYC).", "Together these used 53 vCPU-minutes."]}}